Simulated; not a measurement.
{"formula": "Li2B4O7", "space_group": "I4_1cd", "property": "the elastic constants, and the bulk, shear and Young's moduli", "method": {"name": "small strains, starting from the crystal as relaxed in vdW-DF2", "program": "VASP 6.6.1", "run_in": "vdW-DF2", "as_run": ["VASP strained the relaxed crystal, in vdW-DF2."], "by_quantity": ["bulk modulus: vdW-DF2, Hill's mean"], "in_general": "The cell is strained slightly along each independent direction, its atoms are relaxed, and the elastic constants are read from the stresses, in the ground state's own method and magnetic order. The moduli are Hill's means for a dense polycrystal at 0 K. They say how a perfect crystal gives at first, and nothing of when it yields or breaks. Our DFT code, VASP or ABINIT gives the forces and stresses, and our own scripts fit the constants to them. Outside our DFT code they also relax the atoms, and they correct VASP's stress for its cutoff."}, "notes": ["VASP strained the relaxed crystal, in vdW-DF2."], "structure": {"cell": {"a": 9.59, "c": 10.748}, "sites": [["Li", "16b", 0.1639, 0.1769, 0], ["B", "16b", 0.05, 0.1133, 0.7464], ["B", "16b", 0.0824, 0.3311, 0.6152], ["O", "8a", 0, 0, 0.1692], ["O", "16b", 0.0601, 0.3439, 0.0943], ["O", "16b", 0.0721, 0.176, 0.3188], ["O", "16b", 0.1323, 0.2205, 0.6821]], "relaxed_in": "vdW-DF2", "starting_structure": "a measured one from the Crystallography Open Database"}, "values": {"bulk_modulus_in_GPa": 42, "shear_modulus_in_GPa": 42, "Young's_modulus_in_GPa": 95}, "notes_on_the_results": {"notes": ["Elastic constants in GPa (atoms relaxed under strains of about 1%, x along a and y in the plane of a and b): C₁₁ = 125, C₁₂ = 5.4, C₁₃ = 26.6, C₃₃ = 43.8, C₄₄ = 54.4, C₆₆ = 52.2.", "A polycrystal, by Hill's mean: bulk modulus 42.1 GPa, shear modulus 42.3 GPa, Young's modulus 95.0 GPa, Poisson's ratio 0.12."]}, "run_times": {"this_calculation": ["The learned potential PET-OMat, finite-difference Hessian to precondition DFT's relaxation, 5 runs (52 atoms): 17 to 27 s each on 4 vCPUs (AMD EPYC), summing to 1.8 min.", "VASP, vdW-DF2 relaxation in a fixed cell for the elastic constants, 5 runs (52 atoms, 45 k-points): from 4.4 min (3 steps) to 21 min (7 steps) on 32 vCPUs, summing to 52 min.", "Together these used 28 vCPU-hours."]}}